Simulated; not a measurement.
{"formula": "CsNaFe2I8", "space_group": "P-3", "property": "magnetic ground state among collinear orders", "method": {"name": "r²SCAN+U+rVV10 (U = 2.5 eV on Fe)", "program": "dft", "known_error": "On oxides and halides with a U in our tests, it told rightly whether a magnet has a net moment or is an antiferromagnet in 158 of 184, missed measured ordered moments by 0.3 μB on average, and gave an order to 10 of 11 that really have none. Its competing phases and elements may have used any of our builds. Put on one zero, their energies agreed within 0.13 meV per atom in nine of ten, but about one magnetic run in fifty ended in another state."}, "notes": ["The moments are spins alone, and a site's is that within a sphere whose radius is about 0.4 of its atom's shortest bond.", "A label such as I1 counts that element's sites, in the structure's order.", "The values with spin–orbit coupling rest on a further run, with no atom moved and the spins started along c. All the others leave it out.", "In our tests on five chlorides and bromides, the gap in r²SCAN with a U was up to 1.5 eV too narrow.", "With spin–orbit coupling a gap in r²SCAN+U+rVV10 is usually too narrow, so it needn't be nearer the real one than the gap without."], "caution": "Some of these results are doubtful; see the notes after them.", "values": {"magnetic_order": "antiferromagnetic", "kind_of_order_is_decided_in_this_method": true, "net_moment_μB_per_formula_unit": 0.0, "site_moments_μB": {"Fe": [3.83, -3.83], "I1": [0.13, -0.13], "I2": [0.11, -0.11]}, "with_spin_orbit": {"sizes_of_spin_moments_μB": {"Fe": 3.81}}, "without_it_on_the_same_k_points": {"sizes_of_spin_moments_μB": {"Fe": 3.83}}, "list_of_orders": [{"order": "the ground state's order (spins opposed in 2/3 of the Fe–Fe pairs at 6.70 Å and 2/3 at 6.82 Å)", "energy_meV_per_magnetic_atom": -13.6}, {"order": "spins opposed in 2/3 of the Fe–Fe pairs at 6.70 Å and 1/3 at 6.82 Å", "energy_meV_per_magnetic_atom": -13.0}, {"order": "spins opposed in 1/3 of the Fe–Fe pairs at 6.70 Å and 2/3 at 6.82 Å", "energy_meV_per_magnetic_atom": -11.4}, {"order": "spins opposed in 1/3 of the Fe–Fe pairs at 6.70 Å and 1/3 at 6.82 Å", "energy_meV_per_magnetic_atom": -10.7}, {"order": "spins opposed in all of the Fe–Fe pairs at 6.70 Å and all at 6.82 Å", "energy_meV_per_magnetic_atom": -9.4}, {"order": "parallel spins", "energy_meV_per_magnetic_atom": 0}]}, "structure": {"cell": {"a": 7.32, "c": 10.537}, "sites": [["Cs", "1a", 0, 0, 0], ["Na", "1b", 0, 0, 0.5], ["Fe", "2d", "1/3", "2/3", 0.246], ["I", "2d", "1/3", "2/3", 0.0038], ["I", "6g", -0.006, 0.3396, 0.3199]], "relaxed_in": "r²SCAN+U+rVV10 (U = 2.5 eV on Fe)", "starting_structure": "a calculated one from the Alexandria database"}, "ground_state": {"method": "r²SCAN+U+rVV10", "program": "dft", "energy_above_hull_meV_per_atom": 46}, "notes_on_the_results": {"notes": ["By their coarse meshes of k-points, the list's energies can be several meV off.", "Spins are opposed in 2/3 of the Fe–Fe pairs at 6.69 Å and in 2/3 at 6.82 Å. The spins form alternating (110) layers, 3.7 Å apart. With its spins parallel, the net moment is 10.00 μB per formula unit, which counts the spin outside the spheres too.", "This is the lowest state found from nine collinear starts. The list's distances and energies, per Fe, are from rougher runs with fewer k-points, on the structure relaxed from parallel spins. With the two compared states relaxed and with the full k-points, this state lies 13.2 meV per Fe below parallel spins. The list leaves out further states, from −7.9 up.", "The ground state's band edges weren't searched for again with spin–orbit coupling, so its gap with that may be too wide."]}}